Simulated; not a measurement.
{"formula": "C14H14OSe", "space_group": "P-1", "property": "band gap", "method": {"name": "HSE06, without phonons or spin–orbit coupling, but for the values that name the coupling", "program": "dft", "known_error": "In our tests on crystals of molecules or rare-gas atoms, HSE06's gap was 2 to 4.6 eV narrower than our G₀W₀'s and 3.8 narrower than one measured band gap, though 0.3 above one edge of absorption."}, "notes": ["HSE06's band edges were sought on its k-mesh, at points where the ground state's bands lie at or near their edges, and where its own levels pointed to a narrower gap. So a place that symmetry doesn't fix is usually taken from those bands, and is only rough.", "Coordinates of k are in the reciprocal axes of the conventional cell."], "values": {"band_gap_eV": 4.37, "gap_type": "indirect", "valence_top_at": "near k = (0.47, 0.31, 0.2)", "conduction_bottom_at": "zone-boundary point k = (0.5, 0.5, 0)", "least_direct_gap_eV": 4.42, "least_direct_gap_at": "zone-boundary point k = (0.5, 0.5, 0.5)", "band_gap_with_spin_orbit_eV": 4.37}, "structure": {"cell": {"a": 7.071, "b": 7.818, "c": 10.988, "alpha": 84.32, "beta": 72.65, "gamma": 85.31}, "sites": [["C", "2i", -0.0059, 0.3685, 0.3039], ["C", "2i", -0.0015, 0.683, 0.2359], ["C", "2i", 0.0696, 0.2203, 0.3604], ["C", "2i", 0.0747, 0.5275, 0.3017], ["C", "2i", 0.1715, 0.643, 0.7536], ["C", "2i", 0.2179, 0.2297, 0.419], ["C", "2i", 0.2244, 0.5347, 0.3607], ["C", "2i", 0.2309, 0.1226, 0.0315], ["C", "2i", 0.2801, 0.0046, 0.9386], ["C", "2i", 0.2939, 0.3872, 0.4193], ["C", "2i", 0.3174, 0.2808, 0.0048], ["C", "2i", 0.414, 0.0446, 0.8198], ["C", "2i", 0.451, 0.3226, 0.886], ["C", "2i", 0.5021, 0.7957, 0.2065], ["H", "2i", 0.0261, 0.3474, 0.8529], ["H", "2i", 0.0775, 0.9727, 0.3787], ["H", "2i", 0.1, 0.7867, 0.2138], ["H", "2i", 0.1212, 0.6201, 0.858], ["H", "2i", 0.1449, 0.2676, 0.7042], ["H", "2i", 0.1267, 0.0909, 0.1242], ["H", "2i", 0.2329, 0.7693, 0.73], ["H", "2i", 0.2148, 0.8803, 0.9589], ["H", "2i", 0.2699, 0.1148, 0.4661], ["H", "2i", 0.2902, 0.5454, 0.719], ["H", "2i", 0.28, 0.3727, 0.0773], ["H", "2i", 0.4071, 0.3946, 0.4665], ["H", "2i", 0.4538, 0.9514, 0.7481], ["H", "2i", 0.4843, 0.5528, 0.1351], ["O", "2i", 0.0088, 0.9317, 0.6427], ["Se", "2i", 0.3297, 0.747, 0.3766]], "relaxed_in": "r²SCAN+rVV10", "starting_structure": "a measured one from the Crystallography Open Database"}, "ground_state": {"method": "r²SCAN+rVV10", "program": "dft", "energy_above_hull_meV_per_atom": 158, "band_gap_eV": 3.63, "magnetic_order": "none"}, "notes_on_the_results": {"notes": ["At their nearest, the two edges' k-points lie 0.21 Å⁻¹ apart.", "Spin–orbit coupling doesn't change the gap in r²SCAN on this structure, and so is taken not to change HSE06's."]}, "run_times": {"this_property": ["HSE06 single point with band energies (60 atoms, 12 k-points, bands at 7 k-points): 55 s on 16 vCPUs (Intel Xeon).", "r²SCAN single point, 2 runs (60 atoms): 12 s (18 k-points) and 29 s (84 k-points) on 16 vCPUs (Intel Xeon).", "r²SCAN single point with band energies, 3 runs (60 atoms, 18 k-points): from 22 s (bands at 15 k-points) to 71 s (bands at 74 k-points) on 16 vCPUs (Intel Xeon), summing to 2.2 min.", "r²SCAN+SOC single point with band energies (60 atoms, 18 k-points, with a search for the band edges over many further k-points): 45 s on 16 vCPUs (Intel Xeon).", "Together these used 74 vCPU-minutes.", "Of these, the runs added for a study of the band edges with spin–orbit coupling (methods run: r²SCAN, r²SCAN+SOC) used 59 vCPU-minutes.", "A calculation may also rest on runs that weren't added for it."]}}